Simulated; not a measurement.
{"formula": "Cs4Pa3Si4O17", "space_group": "C2/m", "property": "magnetic ground state among collinear orders", "method": {"name": "r²SCAN", "program": "dft", "known_error": "On compounds of Ce, Yb and the actinides in our tests, it told rightly whether a magnet has a net moment or is an antiferromagnet in 29 of 41, and gave moments to 30 of 43 that have no magnetic order. Its competing phases and elements may have used any of our builds. Put on one zero, their energies agreed within 0.13 meV per atom in nine of ten, but about one magnetic run in fifty ended in another state."}, "notes": ["The moments are spins alone, and a site's is that within a sphere whose radius is about 0.4 of its atom's shortest bond.", "A label such as Pa1 counts that element's sites, in the structure's order.", "The values with spin–orbit coupling rest on a further run, with no atom moved and the spins started along c. All the others leave it out.", "The polarisation is averaged over about 0.1 eV.", "Few compounds of Pa have been made, so a missing competing phase is likelier than usual.", "A partly filled 5f shell has several states in r²SCAN, and a calculation can end in one that is up to 0.1 eV per atom above the lowest, with another gap and another ranking of the magnetic orders.", "The moments on protactinium are the spins alone, without the orbital moment, which opposes the spin and is usually as large or larger. The real moments on protactinium, and their order, may be quite different, or they may vanish.", "r²SCAN can give a metal moments that are too large, or that the real one lacks, and can choose the wrong order."], "caution": "Some of these results are doubtful; see the notes after them.", "values": {"magnetic_order": "ferromagnetic", "kind_of_order_is_decided_in_this_method": false, "net_moment_μB_per_formula_unit": 1.0, "magnetisation_T": 0.023, "site_moments_μB": {"Pa1": 0.09, "Pa2": 0.35}, "spin_polarisation_at_fermi_level_percent": 100, "whole_band_gap_of_the_insulating_spin_eV": 3.91, "with_spin_orbit": {"sizes_of_spin_moments_μB": {"Pa": {"from": 0.09, "to": 0.28}}, "net_spin_moment_μB_per_formula_unit": 0.84}, "without_it_on_the_same_k_points": {"sizes_of_spin_moments_μB": {"Pa": {"from": 0.09, "to": 0.35}}, "net_spin_moment_μB_per_formula_unit": 1.0}, "list_of_orders": [{"order": "parallel spins", "energy_meV_per_magnetic_atom": 0}, {"order": "spins opposed in none of the Pa2–Pa2 pairs at 4.29 Å, half at 6.97 Å and none at 7.94 Å", "energy_meV_per_magnetic_atom": 0.1}, {"order": "spins opposed in none of the Pa2–Pa2 pairs at 4.29 Å, all at 6.97 Å and none at 7.94 Å", "energy_meV_per_magnetic_atom": 0.1}, {"order": "spins opposed in all of the Pa2–Pa2 pairs at 4.29 Å, all at 6.97 Å and none at 7.94 Å", "energy_meV_per_magnetic_atom": 3.2}]}, "structure": {"cell": {"a": 11.699, "b": 7.594, "c": 11.998, "beta": 107.54}, "sites": [["Cs", "4i", 0.3171, 0, 0.4823], ["Cs", "4i", 0.3503, 0, 0.0782], ["Pa", "2a", 0, 0, 0], ["Pa", "4i", 0.0508, 0, 0.6873], ["Si", "8j", 0.1602, 0.2947, 0.2335], ["O", "2c", 0, 0, 0.5], ["O", "4i", 0.0954, 0, 0.8772], ["O", "4i", 0.3863, 0, 0.7857], ["O", "8j", 0.091, 0.2024, 0.3172], ["O", "8j", 0.1239, 0.204, 0.105], ["O", "8j", 0.1959, 0.2046, 0.7029]], "relaxed_in": "r²SCAN", "starting_structure": "a guess, made by putting other elements into another crystal's structure, and relaxing or resizing it with learned potentials"}, "ground_state": {"method": "r²SCAN", "program": "dft", "energy_above_hull_meV_per_atom": 0}, "notes_on_the_results": {"notes": ["By their coarse meshes of k-points, the list's energies can be several meV off.", "The magnetic order is undecided, since the lowest states are too close to rank with confidence. One of them has opposed spins and no net moment, and the values are for another. The pairs that O bridges at over 140° are Pa–O–Pa at 4.29 Å (180°).", "This is the lowest state found from 13 collinear starts. The list's distances and energies, per magnetic atom, are from rougher runs with fewer k-points, on the structure relaxed from parallel spins. With the full k-points, and relaxed only where that promised a gain, the best other state lies 0.1 meV per magnetic atom higher. The list leaves out further states, from +3.2 up. The atoms that count as magnetic here are 2/3 of the Pa.", "The ground state's Fermi level lies less than 0.1 eV above a gap of about 3.4 eV, with 1 electron between them for every 28 atoms. A functional without exact exchange, or a high symmetry, can spread out a carrier that the real crystal traps. It is a half-metal, with its gap in the minority spin. r²SCAN puts the filled 5f levels of protactinium too high and the empty ones too low, which can close a gap, and then makes its magnetic order and spin polarisation unreliable. Such salts are usually insulators, so the real crystal may well have a gap."]}}